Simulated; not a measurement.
{"material": "amorphous Zr₄₇Hf₄₀Sc₁₃ oxide", "family": "amorphous high-κ oxides", "design": {"base": "Zr", "second": "Hf", "second_percent": 40, "third": "Sc", "third_percent": 13, "fourth": null, "fourth_percent": 0, "nitrogen": 0}, "nominal_atomic_percent": {"Hf": 13.63, "O": 65.93, "Sc": 4.43, "Zr": 16.01}, "method": "One cell of this glass, which learned potentials quenched from the melt and DFT then relaxed. One cell's values scatter about the glass's. Springs kept the hot anions from pairing. So fast a quench leaves more disorder than a real glass has, and the composition may really crystallise or unmix. VASP then calculated the cells in r²SCAN+rVV10 at one k-point, without spin. A cell counts as relaxed if no force is over 0.15 eV/Å. A learned potential proposes how the ions follow a strain or a field, and directions in which it slides are pinned. That can leave one cell's modulus a fifth too high. The moduli are Voigt's averages, an upper bound. Neighbours are counted within 1.32 times the cation's usual distance to its three nearest anions, and their means are over the cations. The mean bond length averages each kind of bond's median. The formation energy is from the elements' crystals and molecules, whose runs had their own cutoff and k-meshes, with no correction. The electrons' responses are plain r²SCAN's. The spectrum is of independent electrons on a finer mesh, with the empty bands raised by HSE06's shift. Tauc's line is fitted where α is 30,000 to 200,000 per cm, and no gap is given where it ends well below the cells' lowest transitions. The index is at 633 nm, from ε∞ in a finite field, with that spectrum's dispersion.", "check_against_measurements": {"summary": "Against measurements on dense films and bulk glasses of oxides and oxynitrides, this method's mean error, and its root-mean-square error in a change, were: density 1% low and 5% (45 cases); Young's modulus 18% low and 21% (29 cases); index 1% high and 3% (34 cases); dielectric constant κ 3% low and 37% (76 cases); Tauc gap 13% low and 23% (31 cases, and 1 with no value). Over amorphous materials of all sorts, they were 1% high and 2% for 50 bond lengths, and 1% high and 13% for 53 coordination numbers. No formation energy or thermal conductivity was compared.", "properties": {"density": {"bar": "met", "least_change_taken_as_resolved": "12%"}, "Young's modulus": {"bar": "missed, with an error in a change of 21% (23% among films), against a bar of 11% and 64% for predicting no change", "least_change_taken_as_resolved": "26%"}, "refractive index": {"bar": "missed, with an error in a change of 4.1% among films, against a bar of 3.5% and 19% for predicting no change", "least_change_taken_as_resolved": "7%"}, "dielectric constant κ": {"bar": "missed, with an error in a change of 37% (45% among films), against a bar of 15% and 90% for predicting no change", "least_change_taken_as_resolved": "57%"}, "Tauc gap": {"bar": "missed, with an error in a change of 23%, against a bar of 9% and 39% for predicting no change", "least_change_taken_as_resolved": "26%"}, "mean bond length": {"bar": "missed, with an error in a change of 2.7% among films, against a bar of 2% and 22% for predicting no change", "least_change_taken_as_resolved": "4%"}, "mean coordination number": {"bar": "missed, with an error in a change of 13% (15% among films), against a bar of 10% and 69% for predicting no change", "least_change_taken_as_resolved": "17%"}}}, "known_limit": "In the comparison with measurements, five of nine films with much La or Zr had a calculated κ of 1.6 to 1.8 times the measured one, though two of LaLuO₃ had a third too little. So a rise in κ that comes from adding either may not be real.", "atoms_in_the_cell": {"Hf": 14, "O": 66, "Sc": 4, "Zr": 16}, "density_g_per_cm3": 7.407, "youngs_modulus_gpa": 138.781, "mean_coordination": 6.618, "mean_bond_length_angstrom": 2.13, "formation_energy_ev_per_atom": -3.723, "bulk_modulus_gpa": 135.723, "shear_modulus_gpa": 52.19, "failures": [], "structure_from_the_learned_potential": {"cubic_cell_side_angstrom": 10.576, "positions_angstrom": {"Hf": [[6.411, 8.069, 9.861], [0.549, 8.799, 5.014], [6.522, 3.126, 6.553], [1.072, 6.168, 7.306], [0.754, 0.933, 2.321], [9.334, 4.027, 7.541], [10.144, 6.589, 10.345], [1.298, 3.526, 4.605], [6.607, 3.277, 3.268], [8.989, 1.022, 4.906], [8.795, 2.788, 0.676], [3.104, 5.774, 10.162], [3.977, 5.405, 4.064], [1.182, 3.155, 10.243]], "O": [[1.647, 1.145, 0.234], [3.021, 4.472, 5.585], [10.195, 10.276, 6.07], [5.164, 7.062, 4.495], [7.433, 10.185, 5.271], [0.134, 2.768, 1.38], [4.093, 1.012, 1.177], [3.063, 3.68, 0.264], [2.845, 6.866, 1.326], [7.762, 4.948, 3.256], [2.305, 9.815, 4.924], [6.903, 6.759, 8.195], [4.239, 7.567, 9.666], [10.55, 2.034, 4.0], [7.517, 1.566, 10.267], [4.457, 7.522, 6.98], [8.142, 4.964, 6.14], [5.099, 1.785, 3.418], [4.899, 1.918, 6.399], [10.084, 10.166, 3.537], [8.129, 7.094, 10.479], [5.21, 9.904, 10.448], [5.017, 4.546, 2.588], [9.941, 3.518, 9.463], [2.025, 2.14, 6.033], [10.111, 0.885, 8.951], [0.115, 8.291, 0.672], [2.091, 2.177, 8.575], [1.951, 7.841, 6.534], [8.003, 2.064, 2.361], [7.467, 10.042, 2.619], [1.552, 10.036, 8.12], [7.494, 2.417, 4.91], [10.12, 7.254, 6.045], [5.192, 4.44, 7.534], [2.413, 4.436, 3.014], [2.525, 6.916, 4.037], [7.628, 9.637, 0.108], [4.879, 9.771, 5.123], [7.476, 7.459, 5.616], [5.805, 2.709, 1.136], [2.237, 9.993, 2.331], [7.682, 4.369, 0.451], [7.914, 7.569, 3.051], [10.446, 7.692, 3.451], [2.487, 4.899, 8.318], [9.558, 8.916, 8.811], [9.958, 0.108, 1.01], [9.834, 6.004, 8.307], [4.68, 2.294, 9.049], [1.098, 5.227, 0.241], [0.494, 4.414, 6.486], [4.925, 9.52, 2.658], [2.416, 1.941, 3.205], [9.636, 2.187, 6.576], [0.059, 5.054, 4.018], [7.222, 1.228, 7.465], [7.497, 3.631, 8.299], [9.67, 6.042, 1.627], [5.047, 5.24, 10.265], [2.624, 9.42, 10.232], [6.96, 9.289, 8.043], [4.183, 10.239, 8.032], [5.806, 7.509, 1.151], [5.71, 4.467, 5.068], [1.565, 7.175, 9.09]], "Sc": [[8.573, 7.695, 7.459], [7.411, 6.109, 1.538], [1.09, 6.105, 2.521], [3.556, 8.151, 5.243]], "Zr": [[3.529, 0.783, 9.81], [0.75, 1.07, 7.216], [0.551, 9.882, 9.977], [3.058, 8.528, 8.276], [6.303, 0.536, 1.241], [6.03, 3.675, 9.784], [9.222, 8.952, 2.049], [6.551, 8.842, 4.031], [8.94, 6.154, 4.383], [3.832, 2.972, 1.965], [3.419, 3.233, 7.287], [3.623, 0.261, 3.622], [5.788, 0.004, 6.796], [3.885, 8.576, 1.111], [8.217, 0.093, 8.966], [5.988, 6.228, 6.483]]}}, "structure_relaxed_by_dft": {"cubic_cell_side_angstrom": 10.521, "positions_angstrom": {"Hf": [[6.351, 8.007, 9.8], [0.547, 8.738, 4.921], [6.515, 3.11, 6.56], [1.081, 6.123, 7.255], [0.759, 0.902, 2.29], [9.288, 4.006, 7.508], [10.035, 6.462, 10.319], [1.295, 3.486, 4.56], [6.578, 3.262, 3.274], [8.911, 1.001, 4.793], [8.8, 2.769, 0.716], [3.141, 5.763, 10.11], [3.958, 5.392, 4.036], [1.218, 3.15, 10.168]], "O": [[1.646, 1.133, 0.218], [2.976, 4.493, 5.566], [10.134, 10.21, 5.975], [5.144, 7.037, 4.453], [7.397, 10.105, 5.318], [0.197, 2.76, 1.38], [4.073, 1.001, 1.196], [3.122, 3.66, 0.224], [2.853, 6.83, 1.327], [7.666, 4.959, 3.259], [2.282, 9.79, 4.895], [6.907, 6.74, 8.143], [4.225, 7.533, 9.603], [10.508, 1.999, 3.962], [7.487, 1.558, 10.268], [4.44, 7.475, 6.932], [8.034, 4.888, 6.148], [5.03, 1.84, 3.457], [4.869, 1.916, 6.366], [10.035, 10.083, 3.451], [8.038, 7.029, 10.51], [5.179, 9.854, 10.394], [5.023, 4.576, 2.54], [9.909, 3.568, 9.452], [2.04, 2.108, 5.971], [10.057, 0.919, 8.882], [0.068, 8.206, 0.622], [2.096, 2.161, 8.507], [1.933, 7.801, 6.475], [8.049, 2.079, 2.431], [7.448, 10.074, 2.694], [1.504, 9.961, 8.033], [7.41, 2.365, 4.901], [10.078, 7.19, 5.97], [5.191, 4.429, 7.531], [2.43, 4.402, 2.987], [2.492, 6.907, 3.997], [7.597, 9.552, 0.19], [4.852, 9.724, 5.107], [7.46, 7.414, 5.549], [5.81, 2.674, 1.198], [2.256, 9.901, 2.303], [7.651, 4.327, 0.497], [7.829, 7.534, 2.959], [10.359, 7.624, 3.376], [2.489, 4.866, 8.297], [9.468, 8.894, 8.743], [9.883, 0.134, 0.948], [9.774, 5.982, 8.243], [4.716, 2.255, 9.011], [1.149, 5.205, 0.249], [0.516, 4.344, 6.479], [4.935, 9.527, 2.653], [2.388, 1.925, 3.168], [9.552, 2.175, 6.491], [0.078, 5.007, 4.004], [7.187, 1.234, 7.47], [7.482, 3.583, 8.322], [9.655, 5.894, 1.651], [5.135, 5.286, 10.286], [2.593, 9.37, 10.155], [6.865, 9.259, 8.076], [4.128, 10.201, 7.987], [5.71, 7.524, 1.186], [5.637, 4.433, 5.045], [1.568, 7.127, 9.023]], "Sc": [[8.557, 7.674, 7.376], [7.133, 6.042, 1.539], [1.098, 6.054, 2.465], [3.528, 8.121, 5.206]], "Zr": [[3.526, 0.787, 9.753], [0.713, 1.059, 7.126], [0.544, 9.816, 9.891], [3.024, 8.483, 8.21], [6.257, 0.51, 1.271], [6.02, 3.648, 9.772], [9.082, 8.912, 1.927], [6.521, 8.79, 4.036], [8.927, 6.154, 4.265], [3.82, 2.968, 1.965], [3.401, 3.224, 7.221], [3.617, 0.286, 3.628], [5.75, 0.019, 6.784], [3.824, 8.584, 1.14], [8.165, 0.116, 8.954], [5.98, 6.179, 6.432]]}}, "run_times": ["melt and quench on the learned potential PET-MAD-S 1.6 (with VASP's single points, to correct its pressure), 6 runs (97 to 102 atoms): 8,194 to 12,671 s each on 4 vCPUs (AMD EPYC).", "r²SCAN+rVV10 relaxation in VASP, 6 runs (97 to 102 atoms): 591 to 2,123 s each on 16 vCPUs (AMD EPYC, Intel Xeon).", "r²SCAN response to a field in VASP, 4 runs (97 to 102 atoms): 1,124 to 5,364 s each on 16 vCPUs (AMD EPYC, Intel Xeon).", "r²SCAN+rVV10 force constants in VASP, 4 runs (97 to 102 atoms): 554 to 2,565 s each on 16 vCPUs (AMD EPYC, Intel Xeon).", "r²SCAN+rVV10 elastic constants in VASP, 6 runs (97 to 102 atoms): 1,121 to 1,896 s each on 16 vCPUs (AMD EPYC, Intel Xeon).", "HSE06 levels in VASP, 4 runs (97 to 102 atoms): 191 to 422 s each on 16 vCPUs (AMD EPYC, Intel Xeon).", "r²SCAN optical spectrum in VASP, 4 runs (97 to 102 atoms): 571 to 1,527 s each on 16 vCPUs (AMD EPYC, Intel Xeon)."]}